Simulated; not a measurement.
{"formula": "Mo5Cr11", "space_group": "Pm", "property": "plasma frequency and Fermi velocity", "method": {"name": "r²SCAN", "program": "The DFT code and BoltzTraP2 26.3.1", "known_error": "In our tests on 28 metals, its plasma frequencies missed the measured ones by 13% in the median and were mostly too high, most of all in the magnets Fe and FeSn, at 1.7 and 2.6 times the measured."}, "notes": ["BoltzTraP2 interpolated the bands from 13982 irreducible k-points. The sums over the Fermi surface are at 300 K, without spin–orbit coupling. The plasma frequency is Drude's, unscreened. All electrons are taken to have one mean free path λ, which isn't calculated. Correlations that make electrons heavier are left out.", "These are the figures of the magnetic order that is given, and can change much with that order.", "The remaining notes are on the crystal's structure and ground state.", "r²SCAN puts the magnetic metals Cr, Fe and Co too low in energy beside many of their compounds, so one that has been made can seem unstable, most of all where that element is among its competing phases.", "r²SCAN can give a metal moments that are too large, or that the real one lacks, and can choose the wrong order."], "caution": "Some of these results are doubtful; see the notes after them.", "structure": {"cell": {"a": 6.038, "b": 6.052, "c": 6.048, "beta": 90.06}, "sites": [["Mo", "1a", 0, 0, 0], ["Mo", "1a", 0.0009, 0, 0.4974], ["Mo", "1b", 0.4972, 0.5, 0.0006], ["Mo", "2c", 0.7486, 0.2504, 0.7485], ["Cr", "1a", 0.497, 0, 0.0017], ["Cr", "1a", 0.4978, 0, 0.4973], ["Cr", "1b", 0.4961, 0.5, 0.4973], ["Cr", "1b", 1.0007, 0.5, 0.0017], ["Cr", "1b", 1.0009, 0.5, 0.4972], ["Cr", "2c", 0.2492, 0.2505, 0.7484], ["Cr", "2c", 0.2495, 0.2507, 0.2504], ["Cr", "2c", 0.7481, 0.2507, 0.2495]], "relaxed_in": "r²SCAN", "starting_structure": "a calculated one from the Alexandria database"}, "values": {"plasma_frequency_eV": 2.81, "rms_fermi_velocity_1e5_m_per_s": 4.27, "resistivity_times_mean_free_path_1e-16_ohm_m2": 29.0, "lowest_plasma_frequency_eV": 2.77, "highest_plasma_frequency_eV": 2.86, "resistivity_times_mean_free_path_along_best_axis_1e-16_ohm_m2": 28.2, "resistivity_times_mean_free_path_along_worst_axis_1e-16_ohm_m2": 29.8, "spin_polarisation_of_current_percent": 1}, "ground_state": {"method": "r²SCAN", "program": "dft", "energy_above_hull_meV_per_atom": 115, "magnetic_order": "ferrimagnetic"}, "notes_on_the_results": {"notes": ["The plasma frequency is 2.86 eV along b, 2.81 at 2° from the normal to the bc plane and 2.77 at 2° from c, with a root mean square of 2.81.", "The resistivity times λ is 28.2 × 10⁻¹⁶ Ω m² along b, 29.2 at 20° from the normal to the bc plane and 29.8 at 20° from c, with a harmonic mean of 29.0.", "The mean plasma frequency is 2.00 eV for the majority spin and 1.98 eV for the minority spin, which add in squares. In these sums the two spins have 0.11 and 0.12 states per eV and atom, with root-mean-square velocities of 4.32 and 4.21 × 10⁵ m/s. With one relaxation time, the current's spin polarisation is 1%, in favour of the majority spin.", "These figures aren't quite converged: between the two densest k-meshes that were used, the lowest, the middle and the highest plasma frequency differ by 0.13, 0.17 and 0.14 eV, and their root mean square by 5%."]}, "run_times": {"this_property": ["r²SCAN single point with band energies, 62 runs (16 atoms, 392 k-points, spin-polarised): from 81 s (bands at 320 k-points) to 6.2 min (bands at 399 k-points) on 16 vCPUs, summing to 3.5 h.", "BoltzTraP2, band interpolation and Boltzmann transport, 4 runs (16 atoms): from 4 s (22 bands, 102 irreducible k-points) to 22 s (23 bands, 1,808 irreducible k-points) on 4 vCPUs (AMD EPYC), summing to 40 s.", "BoltzTraP2, band interpolation and Boltzmann transport, 2 runs (16 atoms, 23 bands): 69 s (5,198 irreducible k-points) and 8.8 min (13,982 irreducible k-points) on 32 vCPUs.", "Together these used 61 vCPU-hours."]}}